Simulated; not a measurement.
{"formula": "Eu(SCN)2", "space_group": "C2/c", "property": "magnetic ordering temperature, exchange couplings and magnons", "method": {"name": "r²SCAN+U (U = 5.4 eV on Eu) linear response, with a classical Monte Carlo", "program": "The DFT code and UppASD 6.0.2", "known_error": "It gave 0.5 to 2.9 times the measured one, and came within a quarter for none."}, "notes": ["The spins are turned slightly, with all the electrons free to relax, and the energy is mapped on E = −Σ J e·e over pairs of unit vectors, so a positive J favours parallel spins.", "The Curie–Weiss temperature is much rougher than an ordering temperature, and can have the wrong sign where couplings compete.", "A coupling's neighbours are the number of such pairs that an atom of its first site has, on average.", "With the same couplings, quantum spins S would have mean-field and Curie–Weiss temperatures (S + 1)/S times as large as these classical ones.", "The model leaves out the spins' dipolar energy, which matters where they order at a few kelvin.", "With a U the couplings and magnons may still be too strong. Classical spins order too low, which can hide that in the temperature.", "The remaining notes are on the crystal's structure and ground state.", "r²SCAN can make the volume of a compound of divalent Eu 5% too small.", "r²SCAN puts europium's filled 4f states too high, so the real gap may be much wider than r²SCAN's.", "r²SCAN can choose the wrong magnetic order, or give one to a crystal that really has none."], "structure": {"cell": {"a": 9.819, "b": 6.549, "c": 8.029, "beta": 90.67}, "sites": [["Eu", "4e", 0, 0.0933, 0.25], ["C", "8f", 0.1178, 0.361, 0.8963], ["N", "8f", 0.0579, 0.2183, 0.9477], ["S", "8f", 0.2021, 0.4467, 0.3228]], "relaxed_in": "r²SCAN", "starting_structure": "a measured one from the Crystallography Open Database"}, "values": {"curie_temperature_K": 3.0, "mean_field_temperature_K": 4.1, "curie_weiss_temperature_K": 4.1, "model_keeps_the_order": true, "magnon_bandwidth_meV": 0.51, "spin_wave_stiffness_meV_Å2": 1.3, "exchange_stiffness_pJ_per_m": 0.03, "mean_spins_with_what_they_induce_μB": {"Eu": 7.0}, "chief_couplings": [{"pair": "Eu–Eu", "distance_Å": 4.2, "neighbours": 2, "J_meV": 0.24}, {"pair": "Eu–Eu", "distance_Å": 6.55, "neighbours": 2, "J_meV": 0.09}, {"pair": "Eu–Eu", "distance_Å": 6.67, "neighbours": 2, "J_meV": 0.1}, {"pair": "Eu–Eu", "distance_Å": 6.7, "neighbours": 2, "J_meV": 0.1}]}, "ground_state": {"method": "r²SCAN", "program": "dft", "energy_above_hull_meV_per_atom": 199, "magnetic_order": "ferromagnetic"}, "notes_on_the_results": {"notes": ["Europium's couplings are weak, so they can be sensitive to the PAW data, to the U, and to the orbitals on which that acts, which here are orthogonalised pseudo-atomic ones.", "In this calculation it is an insulator.", "All of one atom's couplings add up to: Eu +1.06 meV. The model fades them out between 7 and 14 Å, and each sum is of the faded ones, though the chief couplings are given whole.", "In the model this order is stable against every small turn, so no spiral, canting or other order lies lower.", "The magnons are from linear spin-wave theory without anisotropy. Their stiffness is the geometric mean of three principal values that run from 0.49 to 2.3 meV Å².", "The response is on a k-mesh of 75 points, with a smearing of 0.05 eV."]}, "run_times": {"this_property": ["r²SCAN+U single point (14 atoms, 60 k-points, spin-polarised, light settings): 17 s on 4 vCPUs (AMD EPYC).", "r²SCAN+U single point with exchange couplings (14 atoms, 75 k-points, spin-polarised): 10 min on 4 vCPUs (Intel Xeon).", "UppASD, classical Heisenberg Monte Carlo temperature scan with the model's ground state and spin waves (2 spins and 92 couplings per cell, supercells of some thousands of spins): 92 s on 2 vCPUs (AMD EPYC).", "Together these used 45 vCPU-minutes."]}}